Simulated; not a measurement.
{"series": "Sr on C's site in different crystals", "what_changes": "the host, in order of its band gap", "about": "These values are gathered from the members' own records, and the series may have further members that aren't given here. A pair of members is compared in the methods that have both. The methods disagree on it if two put it in opposite orders, each by more than any stated margin, and it's otherwise too close to tell if one is within that margin. Signs are counted likewise. A percentage is null where the mean size is within the margin. Agreement between methods doesn't show that they're right.", "quantities": [{"quantity": "formation energy from the elements at 0 K, with the Fermi level in mid-gap, in eV", "methods_and_checks": ["The guest comes from its element at 0 K, and any atom that it replaces returns to its own, so no compound limits their chemical potentials. The Fermi level is in the middle of HSE06's gap, and each method has its own lowest charge there. The elements have r²SCAN's structures and magnetic orders in each method, but for weak moments and moves worth under 0.05 eV, and any change that r²SCAN found in a larger supercell is added in each. Unless it's noted otherwise, the r²SCAN and rev-vdW-DF2 values are VASP's, shifted by our DFT code's difference from it on single points in r²SCAN. The HSE06 value comes from the same code and supercells as its levels, with no dispersion forces. The rev-vdW-DF2 value comes from single points in VASP on r²SCAN's structures and spins, at each charge within 0.5 eV of the lowest in r²SCAN. HSE06's and rev-vdW-DF2's formation energies haven't been checked against measurements."], "members": [{"member": "SiC (F-43m)", "r²SCAN": 10.27, "HSE06": 10.45, "rev-vdW-DF2": 9.74}, {"member": "SiC (P6_3mc)", "note": "The charge in mid-gap is +3 in r²SCAN, +2 in HSE06, +2 in rev-vdW-DF2.", "r²SCAN": 10.76, "HSE06": 10.96, "rev-vdW-DF2": 10.38}], "agreement": {"margin": 0.1, "all methods": {"on_each_member's_sign": {"agree": 2, "disagree": 0}, "on_each_pair's_order": {"agree": 1, "disagree": 0}}, "HSE06 against r²SCAN": {"on_each_member's_sign": {"agree": 2, "disagree": 0}, "on_each_pair's_order": {"agree": 1, "disagree": 0}, "mean_difference": 0.19, "mean_absolute_difference_as_percent_of_the_mean_size": 1.8, "mean_absolute_difference_in_changes_between_members_as_percent_of_their_mean_size": 4.1}, "rev-vdW-DF2 against r²SCAN": {"on_each_member's_sign": {"agree": 2, "disagree": 0}, "on_each_pair's_order": {"agree": 1, "disagree": 0}, "mean_difference": -0.455, "mean_absolute_difference_as_percent_of_the_mean_size": 4.3, "mean_absolute_difference_in_changes_between_members_as_percent_of_their_mean_size": 30.6}}}]}